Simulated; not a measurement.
{"formula": "Ba4Au3Ge20", "space_group": "Pm-3n", "property": "the elastic constants, and the bulk, shear and Young's moduli, in a hybrid", "method": {"name": "small strains in a hybrid, starting from the crystal as relaxed in B3LYP", "program": "dft", "run_in": "B3LYP", "as_run": ["The DFT code strained the relaxed crystal in B3LYP. Its stresses are corrected for a coarse k-mesh by runs of r²SCAN. r²SCAN has next to no gap there, so that correction is rough. With unscreened exchange a metal's shear constants may be further off. In our tests of HSE06 on six metals, a third fewer k-points along each axis of the coarse mesh moved the bulk modulus by up to 1% and the shear modulus by up to 17%."], "by_quantity": ["elastic constant C₁₁, elastic constant C₁₂, elastic constant C₁₃, elastic constant C₃₃, elastic constant C₄₄, elastic constant C₆₆, isotropic Poisson's ratio, isotropic shear modulus, isotropic Young's modulus: B3LYP; perhaps far from converged in the k-mesh"], "in_general": "The crystal is strained slightly along each independent direction, in the hybrid that relaxed it and its own magnetic order. Each cell's atoms are relaxed on a coarse k-mesh, and r²SCAN's change of stress on a fine one corrects for that, except in a magnetic or correlated insulator, or where a strain nearly closes r²SCAN's gap. The moduli are Hill's means at 0 K. The DFT code relaxes the crystal and each strained cell's atoms, and gives the stresses. Our own scripts combine them and fit the constants.", "caveats": ["A hybrid's shear constants of a metal may be far from converged on this k-mesh, and any instability may be the mesh's. In one test in PBE0, C₁₁ − C₁₂ ran from −29 to +86 GPa over five meshes.", "Those differ slightly, which adds to the error of any difference between the runs, and can by itself fail a check."]}, "caution": "Some of these results are doubtful; see the notes after them.", "structure": {"cell": {"a": 11.065}, "sites": [["Ba", "2a", 0, 0, 0], ["Ba", "6c", 0.25, 0, 0.5], ["Au", "6d", 0.25, 0.5, 0], ["Ge", "16i", 0.1834, 0.1834, 0.1834], ["Ge", "24k", 0, 0.1166, 0.3075]], "relaxed_in": "B3LYP", "starting_structure": "a calculated one from the Materials Project"}, "values": {"bulk_modulus_in_GPa": 54, "shear_modulus_in_GPa": 19, "Young's_modulus_in_GPa": 52}, "notes_on_the_results": {"notes": ["The DFT code strained the relaxed crystal in B3LYP. Its stresses are corrected for a coarse k-mesh by runs of r²SCAN. r²SCAN has next to no gap there, so that correction is rough. With unscreened exchange a metal's shear constants may be further off. In our tests of HSE06 on six metals, a third fewer k-points along each axis of the coarse mesh moved the bulk modulus by up to 1% and the shear modulus by up to 17%.", "Elastic constants in GPa (atoms relaxed under strains of about 2%): C₁₁ = 74.6, C₁₂ = 43.9, C₄₄ = 22.7.", "A polycrystal, by Hill's mean: bulk modulus 54.1 GPa, shear modulus 19.4 GPa, Young's modulus 52.0 GPa, Poisson's ratio 0.34.", "A strain moves atoms by up to 0.20 Å, so a constant may depend on the strain's size.", "Held at B3LYP's lattice and not its own, and with its atoms relaxed, r²SCAN gives a bulk modulus of 48.2 GPa and a shear modulus of 25.4 GPa."]}, "run_times": {"this_calculation": ["r²SCAN relaxation in a fixed cell for the elastic constants, 3 runs (54 atoms, 6×6×6 k-mesh): from 5.1 min (4 steps) to 2.4 h (9 steps) on 16 vCPUs, summing to 3.1 h.", "B3LYP relaxation in a fixed cell for the elastic constants (54 atoms, 4 k-points, 8 steps): 52 min on 32 vCPUs (Intel Xeon).", "B3LYP relaxation in a fixed cell for the elastic constants (54 atoms, 4 k-points, 5 steps): 67 s on 32 vCPUs (AMD EPYC).", "r²SCAN single point for the elastic constants, 2 runs (54 atoms, 4 k-points): 68 to 69 s each on 4 vCPUs (Intel Xeon).", "r²SCAN single point for the elastic constants, 2 runs (54 atoms, 6×6×6 k-mesh): 7.5 to 8.6 min each on 16 vCPUs (Intel Xeon).", "Together these used 83 vCPU-hours."]}}